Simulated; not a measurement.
{"formula": "CsBiGeS4", "space_group": "P2_1/c", "property": "relaxed structure and ground state", "method": {"name": "revPBE", "program": "dft", "in_general": "The crystal is relaxed with density functional theory in a plane-wave PAW code, using revPBE, a GGA functional, with spin. DFT starts from a learned potential's guess (PET-MAD or PET-OMat) where that lies near the starting structure, and from the starting structure too where the guess goes far. A few collinear magnetic orders are tried wherever a moment survives, and the relaxation keeps the starting symmetry unless such an order lowers it. All this is at 0 K, for perfectly ordered crystals, without zero-point energy, spin–orbit coupling, a Hubbard U or long-range dispersion forces.", "caveats": ["Spin–orbit coupling, which is left out, may narrow this gap. In our tests on 266 insulators with bismuth, pooled over methods from PBE and r²SCAN to hybrids and G₀W₀, it took 0.45 eV off the gap in the median, and up to 1.7."]}, "structure": {"cell": {"a": 6.911, "b": 7.415, "c": 20.083, "beta": 111.78}, "sites": [["Cs", "4e", 0.2325, 0.2394, 0.4656], ["Bi", "4e", 0.3047, 0.6649, 0.2741], ["Ge", "4e", 0.1262, 0.2203, 0.6634], ["S", "4e", 0.1617, 0.1637, 0.779], ["S", "4e", 0.2114, 0.7266, 0.3995], ["S", "4e", 0.2609, 0.526, 0.1351], ["S", "4e", 0.3116, 0.0362, 0.154]], "relaxed_in": "revPBE", "starting_structure": "a measured one from the Crystallography Open Database", "before_relaxation": {"space_group": "P2_1/c", "cell": {"a": 6.547, "b": 6.928, "c": 18.888, "beta": 110.17}, "sites": [["Cs", "4e", 0.2272, 0.2452, 0.4649], ["Bi", "4e", 0.3212, 0.6867, 0.2776], ["Ge", "4e", 0.1243, 0.2187, 0.6595], ["S", "4e", 0.1519, 0.1623, 0.779], ["S", "4e", 0.2212, 0.7455, 0.409], ["S", "4e", 0.2991, 0.5276, 0.1351], ["S", "4e", 0.3047, 0.0183, 0.148]]}}, "values": {"volume_Å3_per_atom": 34.13, "density_g_per_cm3": 3.77, "formation_energy_eV_per_atom": -0.632, "band_gap_eV": 2.34, "least_direct_gap_eV": 2.36, "magnetic_order": "none"}, "measured": ["Measured at 153 K: a = 6.547 Å, b = 6.928 Å, c = 18.888 Å and β = 110.17° (Yao et al., Inorganic Chemistry, 2002; COD 4319065). The relaxed volume is 18.8% larger. In the measured cell, the relaxed fractional coordinates put every atom within 0.25 Å of its measured place."], "notes_on_the_results": {"notes": ["Relaxed CsBiGeS₄: space group P2_1/c, 28 atoms in the primitive cell, 34.13 Å³ per atom, 3.77 g/cm³", "Neighbours: Cs has 8 S at 3.62 to 4.25 Å [2 more S at 4.79 to 4.91 Å]. Bi has 5 S (4 at 2.64 to 2.89 and 1 at 3.25 Å) [1 more S at 3.67 Å]. Ge has 4 S at 2.22 to 2.28 Å [GeS₄ tetrahedron, angles 102 to 117°]. S1 has 1 Ge at 2.28 Å, 2 Bi at 2.64 and 3.25 Å and 1 Cs at 3.66 Å. S2 has 1 Ge at 2.24 Å, 1 Bi at 2.86 Å (Ge–S–Bi 93°) and 3 Cs (1 at 3.80, 1 at 3.83 and 1 at 4.01 Å). S3 and S4 have 1 Ge at 2.22 to 2.26 Å, 1 Bi at 2.68 to 2.89 Å (Ge–S–Bi 87 to 99°) and 2 Cs at 3.62 to 4.25 Å. The shortest Bi–Ge distance is 3.55 Å.", "Formation energy: −0.632 eV per atom, from bcc Cs (space group Im-3m), rhombohedral Bi (space group R-3m), Ge (space group Fd-3m) and orthorhombic S₈ (space group Fddd).", "Magnetism: no moments survive from a start with parallel spins.", "Band gap (revPBE): 2.34 eV, indirect, from a point near k = (0.39, 0.17, 0.03) to the zone-boundary point k = (0.5, 0, −1). At their nearest, the two edges' k-points lie 0.18 Å⁻¹ apart. The least direct gap is 2.36 eV, at a point near k = (0.5, 0.09, −1). Spin–orbit coupling, which is left out, may narrow this gap. In our tests on 266 insulators with bismuth, pooled over methods from PBE and r²SCAN to hybrids and G₀W₀, it took 0.45 eV off the gap in the median, and up to 1.7. Here k is in the reciprocal axes of the conventional cell."]}, "run_times": {"this_calculation": ["revPBE single point (28 atoms, 12 k-points, spin-polarised): 44 s on 4 vCPUs (Intel Xeon).", "revPBE single point (28 atoms, 50 k-points): 10 s on 16 vCPUs (AMD EPYC).", "revPBE relaxation, 2 runs (28 atoms, 12 k-points): 7 s (2 steps) and 19 s (10 steps) on 16 vCPUs (AMD EPYC).", "revPBE single point with band energies, 3 runs (28 atoms, 12 k-points): from 15 s (bands at 39 k-points) to 23 s (bands at 40 k-points) on 16 vCPUs, summing to 55 s.", "Together these used 27 vCPU-minutes."]}}